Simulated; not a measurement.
{"formula": "La4SiPBr2", "space_group": "P2/m", "property": "plasma frequency and Fermi velocity", "method": {"name": "r²SCAN+rVV10", "program": "The DFT code and BoltzTraP2 26.3.1", "known_error": "In our tests on 28 metals, its plasma frequencies missed the measured ones by 13% in the median and were mostly too high, most of all in the magnets Fe and FeSn, at 1.7 and 2.6 times the measured."}, "notes": ["BoltzTraP2 interpolated the bands from 1744 irreducible k-points. The sums over the Fermi surface are at 300 K, without spin–orbit coupling. The plasma frequency is Drude's, unscreened. All electrons are taken to have one mean free path λ, which isn't calculated. Correlations that make electrons heavier are left out."], "values": {"plasma_frequency_eV": 3.17, "rms_fermi_velocity_1e5_m_per_s": 4.91, "resistivity_times_mean_free_path_1e-16_ohm_m2": 25.7, "lowest_plasma_frequency_eV": 2.24, "highest_plasma_frequency_eV": 3.62, "resistivity_times_mean_free_path_along_best_axis_1e-16_ohm_m2": 20.3, "resistivity_times_mean_free_path_along_worst_axis_1e-16_ohm_m2": 46.8}, "structure": {"cell": {"a": 7.432, "b": 4.305, "c": 7.751, "beta": 108.8}, "sites": [["La", "2m", 0.2651, 0, 0.7879], ["La", "2n", 0.2416, 0.5, 0.2157], ["Si", "1a", 0, 0, 0], ["P", "1e", 0.5, 0.5, 0], ["Br", "1f", 0, 0.5, 0.5], ["Br", "1g", 0.5, 0, 0.5]], "relaxed_in": "r²SCAN+rVV10", "starting_structure": "a calculated one from the Alexandria database"}, "ground_state": {"method": "r²SCAN+rVV10", "program": "dft", "energy_above_hull_meV_per_atom": 0, "magnetic_order": "none"}, "notes_on_the_results": {"notes": ["The plasma frequency is 3.62 eV at 2° from a, 3.47 along b and 2.24 at 2° from the normal to the ab plane, with a root mean square of 3.17. On their own k-mesh, these sums have 0.47 states per eV and atom at the Fermi level.", "The resistivity times λ is 20.3 × 10⁻¹⁶ Ω m² at 2° from a, 21.7 along b and 46.8 at 2° from the normal to the ab plane, with a harmonic mean of 25.7."]}, "run_times": {"this_property": ["r²SCAN+rVV10 single point with band energies, 7 runs (8 atoms, 200 k-points): from 7 s (bands at 99 k-points) to 25 s (bands at 1,744 k-points) on 16 vCPUs, summing to 92 s.", "BoltzTraP2, band interpolation and Boltzmann transport, 4 runs (8 atoms, 4 bands): from 3 s (99 irreducible k-points) to 13 s (1,744 irreducible k-points) on 4 vCPUs (AMD EPYC), summing to 24 s.", "Together these used 26 vCPU-minutes."]}}